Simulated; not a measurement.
{"formula": "Tl3Br2Cl", "space_group": "Immm", "property": "spin–orbit splittings at the band edges", "method": {"name": "r²SCAN with spin–orbit coupling", "program": "dft", "known_error": "In our tests on 11 semiconductors with no atom heavier than tellurium, r²SCAN's split-off energies were typically 5% under the measured ones (in Carrier and Wei, arXiv:cond-mat/0403409), while its gaps are usually too narrow, and its spin splittings have had only one test against measurement (Sakano et al., arXiv:1205.3005)."}, "notes": ["The bands, and so the gap, were made self-consistent with spin–orbit coupling, with no atom moved.", "The crystal has an inversion, which with time reversal keeps every level twofold, so no band's spins are split.", "Coordinates of k are in the reciprocal axes of the conventional cell.", "The remaining notes are on the crystal's structure and ground state.", "Without spin–orbit coupling, the gap in r²SCAN+rVV10 of a halide of Tl or Pb is typically about 10% too narrow.", "With spin–orbit coupling a gap in r²SCAN+rVV10 is usually too narrow, so it needn't be nearer the real one than the gap without."], "values": {"r²SCAN_gap_without_the_coupling_eV": 2.42, "r²SCAN_gap_with_the_coupling_eV": 2.18, "valence_top_at": "zone-boundary point k = (0.5, 0.5, 0)", "conduction_bottom_at": "zone-boundary point k = (0, 0.5, 0.5)", "valence_spin_splitting_meV": 0, "valence_spin_splitting_coefficient_α_eV_Å": 0, "conduction_spin_splitting_meV": 0, "conduction_spin_splitting_coefficient_α_eV_Å": 0}, "structure": {"cell": {"a": 4.619, "b": 6.529, "c": 13.801}, "sites": [["Tl", "2a", 0, 0, 0], ["Tl", "4i", 0, 0, 0.3418], ["Br", "4j", 0.5, 0, 0.1701], ["Cl", "2d", 0.5, 0, 0.5]], "relaxed_in": "r²SCAN+rVV10", "starting_structure": "a calculated one from the Alexandria database"}, "ground_state": {"method": "r²SCAN+rVV10", "program": "dft", "energy_above_hull_meV_per_atom": 38, "magnetic_order": "none"}, "notes_on_the_results": {"notes": ["Without the coupling, neither edge is a threefold level that lies clear of the other bands, so no split-off energy is given."]}, "run_times": {"this_property": ["r²SCAN single point, 2 runs (6 atoms): 4 s (48 k-points) and 7 s (192 k-points) on 4 vCPUs (Intel Xeon).", "r²SCAN single point with band energies, 2 runs (6 atoms, 48 k-points): 6 s (bands at 36 k-points) and 8 s (bands at 78 k-points) on 4 vCPUs (Intel Xeon).", "r²SCAN+SOC single point with band energies (6 atoms, 48 k-points, with a search for the band edges over many further k-points): 12 s on 16 vCPUs (AMD EPYC).", "Together these used 4.9 vCPU-minutes."]}}